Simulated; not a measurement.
{"formula": "AgC3O4N", "space_group": "Pbca", "property": "spin–orbit splittings at the band edges", "method": {"name": "r²SCAN with spin–orbit coupling", "program": "dft", "known_error": "In our tests on 11 semiconductors with no atom heavier than tellurium, r²SCAN's split-off energies were typically 5% under the measured ones (in Carrier and Wei, arXiv:cond-mat/0403409), while its gaps are usually too narrow, and its spin splittings have had only one test against measurement (Sakano et al., arXiv:1205.3005)."}, "notes": ["The bands, and so the gap, were made self-consistent with spin–orbit coupling, with no atom moved.", "The crystal has an inversion, which with time reversal keeps every level twofold, so no band's spins are split.", "The remaining notes are on the crystal's structure and ground state.", "r²SCAN puts Cu's and Ag's filled d levels too high, so such a compound's gap is typically 0.8 to 1.5 eV too narrow, and can close."], "structure": {"cell": {"a": 7.051, "b": 15.008, "c": 7.672}, "sites": [["Ag", "8c", 0.0802, 0.2083, 0.1002], ["C", "8c", 0.0145, 0.5956, 0.0377], ["C", "8c", 0.0707, 0.0296, 0.3304], ["C", "8c", 0.0768, 0.5628, 0.8742], ["O", "8c", 0.0155, 0.6748, 0.0843], ["O", "8c", 0.1312, 0.6089, 0.5929], ["O", "8c", 0.1366, 0.0616, 0.1959], ["O", "8c", 0.2319, 0.6928, 0.8045], ["N", "8c", 0.1504, 0.6234, 0.7502]], "relaxed_in": "r²SCAN", "starting_structure": "a measured one from the Crystallography Open Database"}, "values": {"r²SCAN_gap_without_the_coupling_eV": 1.32, "r²SCAN_gap_with_the_coupling_eV": 1.3, "valence_top_at": "Γ", "conduction_bottom_at": "Γ", "valence_spin_splitting_meV": 0, "valence_spin_splitting_coefficient_α_eV_Å": 0, "conduction_spin_splitting_meV": 0, "conduction_spin_splitting_coefficient_α_eV_Å": 0}, "ground_state": {"method": "r²SCAN", "program": "dft", "energy_above_hull_meV_per_atom": 613, "magnetic_order": "none"}, "notes_on_the_results": {"notes": ["Without the coupling, neither edge is a threefold level that lies clear of the other bands, so no split-off energy is given."]}, "run_times": {"this_property": ["r²SCAN+SOC single point with band energies (72 atoms, 18 k-points, with a search for the band edges over many further k-points): 79 s on 16 vCPUs (AMD EPYC)."]}}